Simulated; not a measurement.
{"property": "adsorption energy", "adsorbate": "SiMe3Cl", "adsorbate_name": "chlorotrimethylsilane", "adsorbate_formula": "C3H9ClSi", "surface": "bare Au(111)", "series": ["Adsorption of SiMe3Cl on the close-packed faces of bare metals, changing the metal"], "definition": "The energy of the slab with one adsorbate, less those of the relaxed clean slab and the free adsorbate, so that a negative one means binding. It has no zero-point, thermal or spin–orbit term.", "method": "Plane-wave PAW DFT, with a dipole correction and Gaussian smearing of 0.2 eV, extrapolated to none. r²SCAN+rVV10 relaxed the slabs at a cutoff of 570 eV with a shifted 2×2 mesh, and their energies are single points with a shifted 4×4 mesh. rev-vdW-DF2 and vdW-DF2 each relaxed the lowest structure and its references again, with no search of its own (so a looser form may be lower in it) and with the slab scaled to its own lattice, at 510 eV (570 for vdW-DF2). The free adsorbate is in a box, at Γ with 0.01 eV of smearing, relaxed from a conformer that the learned potential OrbMol chose. The DFT code's cutoffs are the middle of a smooth edge, and its single points have its search for lower electronic states. The slab's runs have no spin.", "slab": "The slab was cut from the bulk crystal, with 4 atomic layers. The lowest 2 are held at the bulk's places. Its cell has 64 Au, and one adsorbate on one side, which is 0.86 per nm².", "search": "The learned potential PET-MAD with D3 and another learned potential proposed poses from 240 starts and 48 further moves. DFT took a few steps in 10 trials, and went on to relax 4. The search was for the whole molecule, and didn't look for its reactions, whose products may lie much lower. Starts were put in contact, so a barrier may lie between the gas and a structure here.", "known_errors": "Against 16 measured energies of NH₃ and small organic molecules on Cu, Ag, Au and Pt, r²SCAN+rVV10 failed our check. It missed them by 0.22 eV on average (31% of their mean), always binding too strongly, and changes between like cases by 0.22 eV (42%). The other methods' errors in the energies were 11% in rev-vdW-DF2, 34% in vdW-DF2 and 55% in RPBE (4 cases). None of those adsorbates had Cl or Si. Against the RPA on its own structures, on Cu, Ru, Mo and TiN, r²SCAN+rVV10 bound molecules more strongly by 0.42 eV on average (44%, in 38 cases), and atoms and radicals by 0.45 eV (12%, in 17). rev-vdW-DF2 did so by 21% and 13%. In 70 random cases, two searches that were at least as thorough as this one differed by over 0.05 eV in five (by up to 1.2 eV, or about 50%), and in a sixth only one of them found a minimum with the molecule whole. So a lower structure is missed in a few per cent or more. In 25 cases, 1.3 to 2 times the area moved the energy by 0.02 eV on average (1%), and 0.19 at most. On ten metallic faces two more held layers moved CO's and O's energies by 0.06 eV on average (2%), and by 0.13 at most.", "notes": ["The slab lacks the real face's herringbone reconstruction."], "adsorption_energy_eV": {"r²SCAN+rVV10": -0.59, "rev-vdW-DF2": -0.46, "vdW-DF2": -0.42}, "agreement": "The 3 functionals agree on the sign. They span 0.17 eV, or 29% of r²SCAN+rVV10's value.", "log10_of_the_desorption_rate_per_s": {"about": "Only an estimate, which takes the binding energy for the barrier. Its prefactor of 1e16 per second is assumed, and could be off by two or three powers of ten. Each 0.1 eV of error in the energy is about another, and r²SCAN+rVV10 mostly binds too strongly, so the true rate is probably higher, and may lie outside the range. A reaction may come first.", "150 °C": {"r²SCAN+rVV10": 9, "range_over_the_functionals": [9, 11]}, "300 °C": {"r²SCAN+rVV10": 11, "range_over_the_functionals": [11, 12]}}, "in_r²SCAN+rVV10": {"geometry": {"about": "A bond here is a distance within 0.4 Å of the sum of two covalent radii, or 0.3 Å with H, and a partial one within about 0.7 Å.", "binding": "Its Cl is near enough to the surface's Au for a long or partial bond.", "bonds_to_the_surface": {"adsorbate Cl (which had bonds to 1 Si) to surface Au": {"ang": [3.01], "bond_index_ICOBI": [0.05]}}, "height_of_its_lowest_Cl_over_the_outermost_Au_ang": 2.98, "its_most_changed_bonds_free_and_adsorbed_ang": {"Si–Cl": [[2.081, 2.105]]}, "largest_move_in_the_slab_but_for_H_ang": {"Au": 0.02}, "shortest_distance_to_its_periodic_images_ang": 7.34}, "parts_of_the_energy_eV": {"straining_the_slab": 0.0, "straining_the_adsorbate": 0.01, "joining_the_two_in_those_shapes": -0.6}, "rVV10's_term_within_the_whole_eV": -0.41, "bader_charges_e": {"net_on_the_adsorbate's_atoms": 0.02, "at_its_closest_bonds_before_and_after": {"adsorbate Cl (which had bonds to 1 Si)": [-0.81, -0.77], "surface Au": [-0.03, 0.02]}}, "dipole_of_the_free_adsorbate_debye": 2.26, "work_function_clean_and_covered_eV": [5.26, 4.53], "d_band_centre_of_the_clean_site_from_the_fermi_level_eV": {"Au": -3.66}, "structure": {"about": "In Å, from the slab's nearest atom, with z along the outward normal.", "cell_ang": [[11.597, 0.0, 0.0], [-5.799, 10.044, 0.0], [0.0, 0.0, 28.0]], "adsorbate": ["Si 0.05 2.45 4.06", "C 0.54 2.46 5.86", "H -0.35 2.44 6.49", "H 1.15 1.59 6.10", "H 1.11 3.35 6.10", "C -0.83 0.89 3.59", "H -1.76 0.79 4.16", "H -1.10 0.90 2.53", "H -0.22 0.01 3.78", "C -0.90 3.97 3.59", "H -1.15 3.96 2.53", "H -1.83 4.03 4.16", "H -0.32 4.88 3.79", "Cl 1.86 2.49 2.99"], "nearest_atoms_of_the_slab": ["Au 0.00 0.00 0.00", "Au -1.46 2.52 -0.01", "Au 0.00 5.05 0.00", "Au 1.44 2.52 0.01", "Au -2.90 0.01 0.01", "Au -2.90 5.04 0.01", "Au 4.36 2.52 0.00", "Au 2.91 0.00 0.01", "Au 2.91 5.04 0.01", "Au -1.45 -2.50 0.02"]}}, "as_the_other_functionals_relaxed_it": {"rev-vdW-DF2": {"lattice_longer_by_percent": 0.8, "binding": "No atom of it is within bonding distance of the surface, and it has no ordinary hydrogen bond.", "distance_from_its_Cl_to_Au_ang": 3.09}, "vdW-DF2": {"lattice_longer_by_percent": 6.2, "binding": "No atom of it is within bonding distance of the surface, and it has no ordinary hydrogen bond.", "distance_from_its_Cl_to_Au_ang": 3.35}}, "orbital_levels_from_the_vacuum_eV": {"about": "An empty level within 1.2 eV of the vacuum is left out.", "r²SCAN+rVV10": {"free_adsorbate": {"highest_filled": -7.3}}}, "runs_below": "They are those on the slab with its adsorbate, and any that ran out of memory. The references' had like inputs, and are left out with their warnings. The first steps were stopped after six on purpose, which the DFT code can call a failure.", "run_times": ["relaxations with a learned potential, and not DFT (78 atoms): 22 s on one shared H100.", "search for poses with the learned potential PET-MAD-S 1.6.0 and D3 (78 atoms): 799 s on 16 vCPUs (AMD EPYC).", "r²SCAN+rVV10 first steps from several poses in the DFT code, 3 runs (78 atoms): 1,056 to 2,420 s each on 8 vCPUs (Intel Xeon).", "r²SCAN+rVV10 relaxation, 4 runs (78 atoms): 112 to 208 s each on 8 vCPUs (AMD EPYC, Intel Xeon).", "r²SCAN+rVV10 single point, 4 runs (78 atoms): 285 to 662 s each on 16 vCPUs (AMD EPYC, Intel Xeon).", "rev-vdW-DF2 relaxation (78 atoms): 538 s on 8 vCPUs (AMD EPYC).", "rev-vdW-DF2 single point (78 atoms): 289 s on 16 vCPUs (Intel Xeon).", "vdW-DF2 relaxation (78 atoms): 1,002 s on 8 vCPUs (Intel Xeon).", "vdW-DF2 single point (78 atoms): 143 s on 16 vCPUs (Intel Xeon)."]}